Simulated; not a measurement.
{"formula": "Sn(IO3)4", "space_group": "P-1", "property": "point defect", "of": {"defect": "F on O's site", "site": ["O", "2i", 0.2672, 0.1377, 0.5533]}, "method": {"name": "DD-RSH-CAM supercell at one k-point, with the atoms held where r²SCAN+rVV10 left them after a search in PBEsol, and corrected for its size", "program": "VASP 6.6.1, with our DFT code for the band gap and the permittivities, and pydefect 0.10.1 for the correction", "known_error": "Seventeen donors' levels were 0.19 eV from measured ones on average, but the six deeper than 0.1 eV were 0.4 off and the worst 1.7."}, "notes": ["Only the nearest neighbours are listed, so longer bonds may be left out.", "In our tests on nine oxides of Zn, Cd or main-group metals, DD-RSH-CAM's gap was always wider than the measured one, by 0.7 eV on average. So this gap may be too wide, and levels may lie nearer one edge or both than is given.", "The remaining notes are on the crystal's structure and ground state.", "The gap in r²SCAN+rVV10 is typically 20 to 30% too narrow, by our tests."], "caution": "Some of these results are doubtful; see the notes after them.", "structure": {"cell": {"a": 5.054, "b": 6.196, "c": 8.338, "alpha": 88.43, "beta": 88.81, "gamma": 89.26}, "sites": [["Sn", "1a", 0, 0, 0], ["I", "2i", 0.0142, 0.2946, 0.6544], ["I", "2i", 0.4969, 0.2293, 0.2598], ["O", "2i", 0.1435, 0.2515, 0.8605], ["O", "2i", 0.1585, 0.563, 0.6209], ["O", "2i", 0.2143, 0.0563, 0.2], ["O", "2i", 0.2672, 0.1377, 0.5533], ["O", "2i", 0.3057, 0.7996, 0.9261], ["O", "2i", 0.3479, 0.4818, 0.2094]], "relaxed_in": "r²SCAN+rVV10", "starting_structure": "a measured one from the Crystallography Open Database"}, "values": {"host_band_gap_eV": 5.47, "stable_charges": [1, -1], "transition_levels": [{"charges": "+1/-1", "above_valence_band_eV": 3.51, "below_conduction_band_eV": 1.96}]}, "ground_state": {"method": "r²SCAN+rVV10", "program": "our DFT code", "energy_above_hull_meV_per_atom": 4, "magnetic_order": "none"}, "notes_on_the_results": {"notes": ["Charges from +1 to −1 were calculated, in a supercell of 68 atoms whose images lie 10.3 Å apart. There, at one mean-value k-point, away from Γ, VASP relaxed 13 defect structures with PBEsol, and then, with r²SCAN+rVV10, the best at each charge that the defect held. A relaxation stops, often at its first step in the second functional, once it is predicted to gain under 4 meV more in the first or 8 meV in the second, and that gain is counted. One that runs out of steps may have up to 50 meV left. The size correction (after Kumagai and Oba) uses a static permittivity of 8.3 to 13.5 by axis. Of three sites it is on the one that is lowest at a charge of +1, by 0.33 and 0.38 eV in PBEsol. Its other charges were started only there, and on another site its levels may differ. Of the six sites that O has, only three were calculated.", "VASP then ran DD-RSH-CAM on three of the defect's structures and on the perfect cell, with the atoms held. Those are the states that were stable in r²SCAN or might become so, and the hybrid hasn't tested any other charge. The valence-band top is the perfect cell's highest level, moved by r²SCAN's step from its k-point to the true top, and the gap of 5.5 eV is DD-RSH-CAM's by our DFT code. These values leave out spin–orbit coupling, which narrows the ground state's gap by 0.04 eV. DD-RSH-CAM's share of exact exchange falls from 100% at short range to 24% at long range, which is the inverse of the crystal's electronic permittivity, and is half way between at 0.4 Å.", "As the Fermi level rises through the gap, the defect's charge goes from +1 to −1. (+1/−1) lies 3.51 eV above the valence-band top and 1.96 eV below the conduction-band bottom. It takes more than one electron at once (negative U), and there the charge 0 lies 0.54 eV higher.", "Counting from the valence-band top, the study from r²SCAN+rVV10's energies, in HSE06's gap of 4.2 eV, has (+1/−1) at 2.60 eV. That puts (+1/−1) 1.61 eV below HSE06's conduction-band bottom.", "At a charge of +1, it has 1 I at 1.99 Å, where O had 1 I at 1.81 Å. At a charge of −1, it has 2 I at 2.34 to 2.40 Å and 1 O at 2.76 Å, where O had 1 I at 1.81 Å, and lies 0.7 Å off the site, and one O atom has moved 1.3 Å towards the defect's site.", "At a charge of −1, DD-RSH-CAM leaves a force of 2.8 eV/Å, net of any in the perfect cell, on an atom, so that state might gain up to some tenths of an eV by relaxing."]}, "run_times": {"this_property": ["Our DFT code, r²SCAN DFPT permittivity and Born charges with their ground state (17 atoms, 36 k-points, further k-points of its own for the field's response): 21 s on 16 vCPUs (AMD EPYC).", "Our DFT code, RPA@r²SCAN dielectric matrix at one q-point with its ground state (17 atoms, 2 k-points, 1,089 empty bands, 150 eV screening cutoff): 13 s on 16 vCPUs (AMD EPYC).", "Our DFT code, DD-RSH-CAM single point (17 atoms, 24 k-points): 83 s on 16 vCPUs (Intel Xeon).", "Our DFT code, DD-RSH-CAM's screened stand-in single point with band energies (17 atoms, 24 k-points, bands at 5 k-points): 3.0 min on 16 vCPUs (Intel Xeon).", "Our DFT code, r²SCAN single point (17 atoms, 36 k-points): 15 s on 4 vCPUs (AMD EPYC).", "Our DFT code, r²SCAN single point (17 atoms, 144 k-points): 12 s on 16 vCPUs (AMD EPYC).", "Our DFT code, r²SCAN single point with band energies, 3 runs (17 atoms, 36 k-points): from 8 s (bands at 30 k-points) to 17 s (bands at 131 k-points) on 16 vCPUs (AMD EPYC), summing to 35 s.", "Our DFT code, HSE06 single point with band energies (17 atoms, 24 k-points, bands at 5 k-points): 77 s on 16 vCPUs (AMD EPYC).", "Our DFT code, r²SCAN single point with band energies (17 atoms, 72 k-points, bands at 4 k-points): 8 s on 16 vCPUs (AMD EPYC).", "Our DFT code, r²SCAN DFPT Γ-point phonons, permittivity and Born charges with their ground state (17 atoms, 36 k-points, further k-points of its own for the field's response): 36 s on 16 vCPUs (AMD EPYC).", "pydefect, finite-size charge corrections, 14 runs: 2 to 3 s each on 4 vCPUs, summing to 29 s.", "Its runs, timed or not, include those on the perfect crystal, and the semilocal search for the defect's structures."]}}